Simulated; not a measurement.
{"material": "amorphous SiO₂/largely crystalline HfO₂ with an oxide layer of Cs, at 3.6×10¹⁴ cations/cm²", "family": "thinner and thicker dipole layers between amorphous silica and largely crystalline hafnia", "design": {"dopant": "Cs", "codopant": null, "share": 50, "cations": 4}, "added_cations_1e14_per_cm2": {"Cs": 3.63}, "method": "Learned potentials made this structure. NEP89 quenched the two films, and PET-MAD relaxed them, and then, with every mass set to 25 u, melted the middle of the stack at 5000 K, held it at 3200 K for 4.5 ps, cooled it to 1400 K in 9 ps and then to 100 K, and relaxed it. r²SCAN at 500 eV (PAW, Γ point, dipole correction) then relaxed it for up to 12 steps, towards 0.12 eV/Å. Atoms tagged 0 stayed where the potentials put them, and those tagged 2 moved as one body. The undoped stacks' and crystalline oxides' values were calculated beforehand in the DFT code, with the same PAW files. A threshold shift is the vacuum step of a blank, which is the same stack with a layer of HfO₂, less this stack's. The blank's layer has as many cations as this one. What HSE06 adds to the blank is taken from a blank with eight. No cell was tested for whether bonds still join the silica to the hafnia.", "check_against_measurements": "At this dose the method failed its check. With La, Al and Y, mean shifts from the blank were 0.165 V off, where predicting no shift gives 0.166, though the three came out in the measured order. From the stack with no layer, which wasn't the check's zero, they were 0.05 V off. The measured values were interpolated or scaled from other doses, and the other elements and quantities are unchecked at this one. No measured shift was compared for Cs.", "limits": "There is no silicon channel, gate metal or fixed charge, and the layer was put at the interface by hand. The potentials have no explicit long-range electrostatics. PET-MAD's energies favour large dipoles more than r²SCAN's do, so it probably exaggerates differences between layers. The slab's free faces can set its gap. The melt's height is fixed by an assumed volume for each oxide, which the added thickness mostly repeats.", "note": "This is one small glass. Its step scatters from glass to glass by 0.6 to 1.2 V, depending on the layer, so only the mean of many is a prediction. A state's shares are as the DFT code divides it among the atoms, and another division would give other shares.", "zero_of_the_shifts": "The blank only adds HfO₂ to HfO₂, which should shift nothing, yet its vacuum step lies 0.21 ± 0.05 V from that of the stack with no layer, for an unknown cause. So the zero of these shifts is unsure by about that much, and those from the blank were mostly more negative than the measured ones.", "threshold_shift_of_all_cells_V": {"mean": -1.535, "standard_error": 0.116, "cells": 126, "mean_from_the_stack_with_no_layer": -1.317}, "r2SCAN": {"vacuum_step_hafnia_less_silica_eV": -1.77, "slab_gap_eV": 3.187, "highest_filled_state_shares": {"Si": 0.05, "O": 0.95, "Hf": 0.0, "Cs": 0.0}, "lowest_empty_state_shares": {"Si": 0.0, "O": 0.4, "Hf": 0.47, "Cs": 0.13}, "threshold_shift_V": -0.17, "largest_force_left_eV_per_angstrom": 0.054, "dopants": {"Cs": {"effective_coordination_number": 4.99, "oxygen_bond_angstrom": 3.103, "share_of_its_oxygens_on_Si": 0.45, "share_of_its_oxygens_on_Hf": 0.64}}, "Si_O_Si_bridges": 47, "oxygens_on_one_Si": 3, "O_O_bonds": 0}, "structure_from_the_learned_potentials": {"cell_angstrom": [10.5, 10.5, 29.0], "elements": "Si O O Si O O O O O O O O O O Si O O O O Si O Si O Si O O O Si O O Si O Si Si O O O O O Si O O Si Si Si Si Si O O O O O O Si Si O O O Si Si Si Si O O O O O O Si Si O O O O O Hf O O Hf Hf O O O Hf Hf O Hf O Hf O O Hf O O O O O O O O O O Hf Hf O Hf O Hf Hf Hf O O Hf O O O O O O O O Hf O O O O O O Hf O O Hf O Hf Hf O Hf O Hf Hf Hf O O O Cs Cs Cs Cs O O", "tags": "011000001100101101111111010100100110011011101011111001101100001100000110122221121212221222111222221221211121111121112211121121211222111122212122111111", "positions_angstrom": [[5.218, 5.362, 8.237], [1.315, 6.214, 11.998], [8.661, 3.755, 9.665], [4.324, 3.213, 6.348], [1.137, 1.319, 6.164], [6.629, 0.207, 6.366], [0.399, 10.289, 8.318], [4.559, 6.758, 7.678], [3.31, 4.103, 10.243], [2.579, 1.479, 12.718], [2.836, 3.386, 5.706], [2.194, 7.564, 6.894], [0.895, 8.142, 10.141], [7.838, 1.337, 8.484], [1.968, 3.501, 9.567], [9.594, 6.157, 10.418], [4.456, 1.588, 6.477], [9.077, 9.237, 10.049], [5.045, 6.529, 11.723], [8.952, 1.223, 12.246], [5.441, 5.25, 9.798], [4.489, 9.734, 9.683], [3.869, 10.441, 11.024], [6.271, 2.47, 12.013], [0.028, 6.51, 5.746], [8.499, 10.174, 12.473], [10.154, 7.907, 7.899], [0.251, 7.056, 11.179], [5.563, 3.87, 5.472], [4.366, 4.037, 7.771], [1.291, 2.302, 12.199], [4.326, 9.26, 6.525], [7.028, 4.199, 6.174], [9.749, 4.928, 9.345], [9.921, 7.969, 12.265], [3.38, 8.829, 8.89], [7.637, 2.713, 6.382], [5.617, 8.714, 10.214], [5.242, 1.438, 12.689], [1.472, 2.885, 6.443], [3.522, 4.874, 12.555], [7.521, 7.718, 11.545], [5.887, 7.874, 11.568], [0.607, 7.782, 6.576], [2.033, 5.168, 13.017], [0.201, 0.11, 6.697], [8.698, 8.818, 11.581], [5.736, 3.978, 12.027], [10.446, 1.533, 12.831], [7.748, 2.227, 12.815], [5.73, 8.735, 12.906], [1.792, 2.91, 8.034], [9.182, 0.542, 6.385], [4.571, 4.957, 11.228], [8.063, 2.249, 9.756], [9.522, 5.233, 7.795], [6.614, 2.162, 10.47], [1.184, 3.754, 12.932], [10.381, 8.952, 9.131], [7.81, 1.194, 6.882], [5.103, 0.162, 6.918], [3.623, 8.076, 7.465], [0.813, 4.636, 9.584], [9.132, 1.476, 10.679], [5.194, 0.178, 8.526], [0.514, 9.245, 5.861], [6.644, 5.122, 7.469], [0.252, 3.848, 5.969], [9.777, 5.136, 6.208], [3.9, 0.504, 12.578], [1.378, 2.348, 10.594], [8.309, 4.967, 5.486], [7.394, 1.71, 19.104], [5.349, 8.492, 21.703], [5.35, 5.774, 21.519], [1.853, 7.028, 23.1], [1.852, 5.774, 21.519], [1.635, 4.74, 17.849], [5.483, 5.792, 19.342], [5.347, 1.772, 23.092], [8.684, 9.6, 17.732], [3.598, 0.48, 23.457], [3.579, 8.027, 16.233], [7.098, 9.61, 21.989], [0.1, 4.365, 22.006], [1.847, 3.248, 21.71], [1.592, 0.694, 19.549], [7.096, 2.92, 23.526], [8.846, 1.773, 23.095], [8.849, 3.251, 21.714], [3.442, 10.165, 19.652], [5.036, 8.524, 14.738], [5.068, 6.515, 14.616], [7.098, 8.174, 23.523], [1.843, 0.524, 21.506], [8.853, 5.779, 21.525], [8.846, 0.526, 21.506], [1.851, 8.495, 21.702], [10.285, 6.881, 19.048], [0.097, 2.919, 23.528], [5.348, 0.522, 21.505], [3.813, 10.078, 13.903], [3.599, 4.362, 21.999], [0.14, 3.178, 18.303], [2.047, 2.119, 18.145], [1.515, 6.02, 19.421], [3.601, 8.176, 23.522], [3.677, 5.79, 15.7], [5.678, 0.854, 19.408], [8.795, 5.579, 19.248], [7.123, 9.736, 19.847], [3.621, 4.785, 19.815], [5.35, 7.026, 23.102], [4.624, 5.455, 17.557], [2.023, 5.794, 14.512], [0.033, 1.919, 19.904], [7.096, 0.478, 23.462], [3.602, 5.731, 23.474], [7.021, 4.638, 19.908], [5.199, 7.766, 19.066], [9.84, 1.514, 17.533], [3.6, 9.611, 21.985], [4.804, 2.393, 18.58], [6.544, 8.64, 15.962], [7.1, 5.731, 23.479], [5.396, 10.135, 17.812], [8.85, 8.497, 21.711], [0.216, 9.822, 19.773], [8.983, 0.504, 19.17], [5.35, 3.247, 21.707], [0.107, 5.732, 23.482], [1.846, 1.772, 23.093], [2.338, 7.642, 18.723], [3.473, 3.646, 17.921], [3.823, 8.73, 18.158], [7.362, 6.74, 18.405], [0.101, 9.613, 21.987], [0.094, 0.478, 23.462], [8.852, 7.03, 23.107], [6.999, 8.687, 17.941], [7.099, 4.365, 22.004], [9.138, 4.365, 17.733], [3.597, 2.92, 23.523], [0.104, 8.176, 23.521], [7.152, 2.077, 16.154], [7.764, 5.554, 13.549], [0.086, 7.771, 16.29], [1.662, 1.124, 15.424], [0.074, 4.495, 19.946], [3.6, 3.787, 15.946]]}, "structure_after_r2SCAN": {"cell_angstrom": [10.5, 10.5, 29.0], "elements": "Si O O Si O O O O O O O O O O Si O O O O Si O Si O Si O O O Si O O Si O Si Si O O O O O Si O O Si Si Si Si Si O O O O O O Si Si O O O Si Si Si Si O O O O O O Si Si O O O O O Hf O O Hf Hf O O O Hf Hf O Hf O Hf O O Hf O O O O O O O O O O Hf Hf O Hf O Hf Hf Hf O O Hf O O O O O O O O Hf O O O O O O Hf O O Hf O Hf Hf O Hf O Hf Hf Hf O O O Cs Cs Cs Cs O O", "tags": "011000001100101101111111010100100110011011101011111001101100001100000110122221121212221222111222221221211121111121112211121121211222111122212122111111", "positions_angstrom": [[5.218, 5.362, 8.237], [1.37, 6.247, 11.825], [8.634, 3.758, 9.672], [4.324, 3.213, 6.348], [1.137, 1.319, 6.164], [6.629, 0.207, 6.366], [0.399, 10.289, 8.318], [4.559, 6.758, 7.678], [3.272, 4.064, 10.268], [2.513, 1.614, 12.717], [2.836, 3.386, 5.706], [2.194, 7.564, 6.894], [0.899, 8.184, 10.138], [7.838, 1.337, 8.484], [1.932, 3.485, 9.57], [9.566, 6.184, 10.378], [4.456, 1.588, 6.477], [9.06, 9.224, 10.04], [5.015, 6.516, 11.751], [8.886, 1.22, 12.263], [5.384, 5.253, 9.807], [4.44, 9.778, 9.685], [3.722, 10.55, 10.941], [6.21, 2.454, 11.996], [0.028, 6.51, 5.746], [8.476, 10.157, 12.485], [10.154, 7.907, 7.899], [0.228, 7.078, 11.13], [5.563, 3.87, 5.472], [4.366, 4.037, 7.771], [1.184, 2.346, 12.164], [4.326, 9.26, 6.525], [7.028, 4.199, 6.174], [9.727, 4.925, 9.344], [9.893, 7.956, 12.24], [3.38, 8.829, 8.89], [7.637, 2.713, 6.382], [5.531, 8.808, 10.36], [5.159, 1.422, 12.644], [1.472, 2.885, 6.443], [3.447, 4.875, 12.575], [7.464, 7.746, 11.567], [5.828, 7.886, 11.651], [0.607, 7.782, 6.576], [1.933, 5.204, 12.922], [0.201, 0.11, 6.697], [8.668, 8.813, 11.57], [5.666, 3.961, 12.045], [10.379, 1.554, 12.842], [7.668, 2.211, 12.811], [5.684, 8.638, 13.059], [1.792, 2.91, 8.034], [9.182, 0.542, 6.385], [4.51, 4.945, 11.241], [8.027, 2.255, 9.758], [9.522, 5.233, 7.795], [6.566, 2.177, 10.452], [1.039, 3.822, 12.824], [10.381, 8.952, 9.131], [7.81, 1.194, 6.882], [5.103, 0.162, 6.918], [3.623, 8.076, 7.465], [0.784, 4.624, 9.585], [9.069, 1.469, 10.698], [5.194, 0.178, 8.526], [0.514, 9.245, 5.861], [6.644, 5.122, 7.469], [0.252, 3.848, 5.969], [9.777, 5.136, 6.208], [3.766, 0.581, 12.495], [1.296, 2.325, 10.562], [8.309, 4.967, 5.486], [6.365, 2.09, 19.197], [4.436, 8.909, 21.789], [4.437, 6.19, 21.604], [0.939, 7.444, 23.186], [0.938, 6.191, 21.604], [0.746, 5.128, 17.927], [4.616, 6.182, 19.462], [4.434, 2.189, 23.178], [7.848, 9.982, 17.943], [2.684, 0.896, 23.542], [3.073, 8.2, 16.206], [6.185, 10.027, 22.075], [-0.814, 4.782, 22.092], [0.933, 3.664, 21.796], [0.714, 1.085, 19.622], [6.182, 3.336, 23.612], [7.933, 2.189, 23.18], [7.936, 3.667, 21.799], [2.526, 10.47, 19.683], [4.684, 8.591, 14.747], [4.693, 6.562, 14.796], [6.185, 8.591, 23.608], [0.929, 0.94, 21.591], [7.94, 6.195, 21.611], [7.932, 0.942, 21.592], [0.938, 8.911, 21.788], [9.402, 7.319, 19.195], [-0.817, 3.336, 23.614], [4.434, 0.938, 21.59], [3.608, 10.092, 13.763], [2.686, 4.779, 22.085], [-0.781, 3.582, 18.345], [1.048, 2.473, 18.118], [0.633, 6.437, 19.482], [2.687, 8.592, 23.607], [3.149, 6.041, 15.772], [4.693, 1.156, 19.488], [7.925, 6.006, 19.367], [6.175, 10.12, 19.959], [2.69, 5.241, 19.901], [4.436, 7.443, 23.187], [3.902, 5.669, 17.691], [1.728, 5.889, 14.37], [-0.862, 2.324, 19.947], [6.182, 0.894, 23.547], [2.689, 6.147, 23.559], [6.149, 5.018, 20.0], [4.246, 8.131, 19.132], [8.699, 2.044, 17.627], [2.687, 10.027, 22.071], [3.639, 2.681, 18.923], [6.019, 8.916, 16.082], [6.187, 6.148, 23.565], [4.507, 10.476, 17.818], [7.937, 8.914, 21.797], [-0.679, 10.265, 19.867], [8.04, 0.987, 19.265], [4.436, 3.663, 21.793], [-0.806, 6.148, 23.568], [0.932, 2.189, 23.179], [1.409, 7.979, 18.538], [2.524, 4.02, 18.058], [2.953, 9.053, 18.113], [6.464, 7.166, 18.601], [-0.812, 10.029, 22.073], [-0.819, 0.894, 23.548], [7.939, 7.446, 23.193], [6.154, 9.092, 18.079], [6.185, 4.781, 22.09], [8.276, 4.888, 17.783], [2.684, 3.337, 23.608], [-0.809, 8.592, 23.607], [6.157, 3.125, 16.486], [7.605, 5.582, 13.565], [-0.973, 8.208, 16.391], [1.7, 1.306, 15.452], [-0.814, 4.898, 20.016], [2.906, 4.012, 16.126]]}, "run_times": ["melt and quench of 2 cells with the learned potential PET-MAD, 64 runs (150 atoms): 2,106 to 4,467 s each on 4 vCPUs (AMD EPYC, Intel Xeon).", "r²SCAN relaxation, 127 runs (150 atoms): 109 to 1,030 s each on 16 vCPUs (AMD EPYC, Intel Xeon).", "HSE06 single point, 4 runs (150 atoms): 405 to 669 s each on 16 vCPUs (AMD EPYC, Intel Xeon)."]}